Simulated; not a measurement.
{"formula": "HfCuBi", "space_group": "I4/mmm", "property": "orbital make-up of the electronic states", "method": {"name": "r²SCAN+rVV10, with Löwdin's projections of the states", "program": "our DFT code", "known_error": "In our tests on 61 crystals, our DFT code and VASP agreed within 0.05 eV on a centre and 1 point on a share nine times in ten, but another choice of orbitals often changes a share by 10 to 60% of itself, and typically moves a centre by 0.1 eV, or by 0.3 for an early metal's d and 0.7 for a metal's p."}, "notes": ["Our DFT code projects the states on free atoms' orbitals, made orthogonal by Löwdin's method, and our own script averages over energy, so counts and shares are approximate.", "A shell's centre is the mean energy of the middle 80% of its filled states, over all its element's atoms, and its marks are the means around their 10% and 90% points. Its count includes its share of the bonds, so a formally empty shell has one too.", "Energies are from the Fermi level, and states are counted down to −12 eV, or −17 for Hf 5d, Bi 6s and Bi 6p. A shell may have gaps between its marks, so its centre is a mean and needn't be a level. Weight in a distant band can pull a mark far out, and the centre too.", "Densities of states are of both spins, and are converged to about 5%, except beside narrow peaks and in dips. Those at the Fermi level are averaged over about 0.1 eV, so beside a steep edge they take in its tail.", "The rest of the states lies in shells that aren't named, such as most elements' outer s, or in no orbital, as between the atoms. Most metals' empty p shells aren't projected on, so their neighbours' counts and shares take in part of that weight.", "These states are calculated without spin–orbit coupling, which would split Bi 6p and Hf 5d."], "structure": {"cell": {"a": 3.162, "c": 26.628}, "sites": [["Hf", "4e", 0, 0, 0.1668], ["Cu", "4e", 0, 0, 0.2723], ["Bi", "4e", 0, 0, 0.4213]], "relaxed_in": "r²SCAN+rVV10", "starting_structure": "a calculated one from the Alexandria database"}, "values": {"filled_shells": {"Hf 5d": {"electrons_per_atom": 3.2, "centre_eV": -2.26, "lower_mark_eV": -5.6, "upper_mark_eV": -0.5}, "Cu 3d": {"electrons_per_atom": 9.7, "centre_eV": -3.55, "lower_mark_eV": -4.6, "upper_mark_eV": -2.5}, "Bi 6s": {"electrons_per_atom": 1.8, "centre_eV": -11.04, "lower_mark_eV": -13.1, "upper_mark_eV": -4.9}, "Bi 6p": {"electrons_per_atom": 3.2, "centre_eV": -3.19, "lower_mark_eV": -7.1, "upper_mark_eV": -1.1}}, "states_at_the_fermi_level_per_eV_per_atom": 0.41, "mean_states_per_eV_per_atom_in_ranges_from_the_fermi_level": {"−1.5 to 0 eV": 0.51, "−0.3 to 0 eV": 0.31, "0 to 0.3 eV": 0.42, "0 to 1.5 eV": 0.51}, "shares_at_the_fermi_level_percent": {"Hf 5d": 63, "Bi 6p": 14, "Cu 3d": 6, "Bi 6s": 2, "the rest": 16}, "states_at_the_fermi_level_per_eV_per_atom_of_its_element": {"Hf 5d": 0.77, "Cu 3d": 0.071, "Bi 6s": 0.02, "Bi 6p": 0.17}}, "ground_state": {"method": "r²SCAN+rVV10", "program": "our DFT code", "energy_above_hull_meV_per_atom": 106, "magnetic_order": "none"}, "notes_on_the_results": {"notes": ["Within 1.5 eV of the Fermi level the density of states, per eV and atom and averaged over about 0.1 eV, is highest (0.99) at −0.75 eV. It stays above half of that from −1.03 to −0.48 eV. Within 1.5 eV of the Fermi level it is lowest (0.28) at −0.20 eV."]}, "run_times": {"this_property": ["Our DFT code, r²SCAN+rVV10 single point with density of states (6 atoms, 11×11×11 k-mesh, 21×21×21 k-mesh for the density of states): 46 s on 16 vCPUs (AMD EPYC)."]}}